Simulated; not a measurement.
{"formula": "AgCrO3F", "space_group": "C2/m", "property": "lattice thermal conductivity", "of": {"temperature_K": 300}, "method": {"name": "harmonic phonons by finite displacements in r²SCAN+rVV10", "program": "Our DFT code for the forces and phonopy 4.13 for the interpolation, with our own scripts for the force constants and sums", "known_error": "In our tests of r²SCAN, 11 of 136 crystals with a measured structure had an imaginary mode, and in 7 crystals whose lowest mode was at 20i to 73i cm⁻¹, VASP's lay within 9 cm⁻¹ of it."}, "notes": ["Wavevectors q are in the reciprocal axes of the conventional cell.", "The remaining notes are on the crystal's structure and ground state.", "The gap in r²SCAN+rVV10 is typically 20 to 30% too narrow, by our tests."], "values": {"conductivity_W_per_m_K": null}, "structure": {"cell": {"a": 9.039, "b": 7.572, "c": 4.837, "beta": 96.43}, "sites": [["Ag", "4g", 0, 0.2346, 0], ["Cr", "4i", 0.2793, 0, 0.4132], ["O", "4i", 0.1066, 0, 0.281], ["O", "8j", 0.1391, 0.3258, 0.6843], ["F", "4i", 0.3018, 0, 0.779]], "relaxed_in": "r²SCAN+rVV10", "starting_structure": "a calculated one from the Open Quantum Materials Database"}, "ground_state": {"method": "r²SCAN+rVV10", "program": "our DFT code", "energy_above_hull_meV_per_atom": 31, "magnetic_order": "none"}, "notes_on_the_results": {"notes": ["No conductivity was calculated, since the Boltzmann equation needs every phonon to be real.", "There are imaginary modes at 1 of the 6 wavevectors that were calculated. The lowest calculated mode is 48i cm⁻¹ at q = (1, 0, 1/2). It has 53% of its kinetic energy on O, 32% on F and 15% on Cr. So the crystal would distort at 0 K, unless zero-point motion prevents it. Heat can make such a structure stable, which harmonic phonons can't show."]}, "run_times": {"this_property": ["Our DFT code, r²SCAN+rVV10 single point (12 atoms, 192 k-points): 10 s on 4 vCPUs (AMD EPYC).", "Our DFT code, r²SCAN+rVV10 single point, 91 runs: from 7 s (12 atoms, 192 k-points) to 65 s (24 atoms, 96 k-points) on 16 vCPUs, summing to 36 min.", "Our DFT code, r²SCAN DFPT permittivity and Born charges with their ground state (12 atoms, 90 k-points, further k-points of its own for the field's response): 14 s on 16 vCPUs (AMD EPYC).", "phonopy, phonon spectrum and thermal properties from given force constants (12 atoms): 5 s on 4 vCPUs (AMD EPYC).", "phonopy, phonon density of states from given force constants (12 atoms): 3 s on 4 vCPUs (AMD EPYC).", "Together these used 9.8 vCPU-hours."]}}